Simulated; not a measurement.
{"formula": "KNa2PuBr6", "space_group": "R3", "property": "magnetic ground state among collinear orders", "method": {"name": "r²SCAN+U (U = 1 eV on Pu)", "program": "dft", "known_error": "Our tests don't give its error for the magnetic order of a compound of Np or Pu, and it can choose the wrong order, or give one to a crystal that really has none."}, "notes": ["The moments are spins alone, and a site's is that within a sphere whose radius is about 0.4 of its atom's shortest bond.", "The values with spin–orbit coupling rest on a further run, with no atom moved and the spins started along c. All the others leave it out. A small change in an actinide's spin doesn't show that the coupling matters little.", "The moments on plutonium are the spins alone, without the orbital moment, which opposes the spin and is usually as large or larger. The real moments on plutonium, and their order, may be quite different, or they may vanish. With five 5f electrons plutonium's real moment is about 1 μB at most, and with six it is zero, so a larger spin here doesn't mean a larger real moment.", "With spin–orbit coupling a gap in r²SCAN+U is usually too narrow, so it needn't be nearer the real one than the gap without."], "caution": "Some of these results are doubtful; see the notes after them.", "values": {"magnetic_order": "ferromagnetic", "kind_of_order_is_decided_in_this_method": false, "net_moment_μB_per_formula_unit": 5.0, "magnetisation_T": 0.17, "site_moments_μB": {"Pu": 4.82}, "with_spin_orbit": {"sizes_of_spin_moments_μB": {"Pu": 4.65}, "net_spin_moment_μB_per_formula_unit": 4.86}, "without_it_on_the_same_k_points": {"sizes_of_spin_moments_μB": {"Pu": 4.82}, "net_spin_moment_μB_per_formula_unit": 5.0}}, "structure": {"cell": {"a": 7.563, "c": 20.642}, "sites": [["K", "3a", 0, 0, 0], ["Na", "3a", 0, 0, 0.1969], ["Na", "3a", 0, 0, 0.7086], ["Pu", "3a", 0, 0, 0.5152], ["Br", "9b", 0.0095, 0.3297, 0.1106], ["Br", "9b", 0.0656, 0.7117, 0.2724]], "relaxed_in": "r²SCAN+U (U = 1 eV on Pu)", "starting_structure": "a calculated one from the Alexandria database"}, "ground_state": {"method": "r²SCAN+U", "program": "dft", "energy_above_hull_meV_per_atom": 22}, "notes_on_the_results": {"notes": ["The magnetic order is undecided, since the lowest states are too close to rank with confidence. One of them has opposed spins and no net moment, and the values are for another. The spins lie 7.6 Å or more apart and hardly couple, so they would be paramagnetic at all but the lowest temperatures.", "This is the lowest state found from eight collinear starts. With the full k-points, and relaxed only where that promised a gain, the best other state, in which the share of Pu–Pu pairs that are opposed is none at 7.56 Å and all at 8.14 Å, lies within 0.1 meV per Pu of it.", "An order of the f orbitals shifts atoms by up to 0.03 Å, which is averaged out in the structure that is given. Before that averaging, Pu has 6 Br (4 at 2.89, 1 at 2.91 and 1 at 2.92 Å).", "The electrons with a U may settle in several states, and this is the lowest that a search found in this cell. The orbitals with a U have less symmetry than the starting structure, and the atoms were free to follow. A run that starts from free atoms' orbitals, with high parallel spins, ends instead in another insulating state. That lies 5 meV per atom above the lowest state that a search of the orbitals finds, with both on a starting guess that a learned potential had relaxed and DFT hadn't."]}}